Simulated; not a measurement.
{"formula": "SiAs2", "space_group": "Pa-3", "property": "relaxed structure and ground state", "method": {"name": "PBE0", "program": "dft", "in_general": "The crystal is relaxed with density functional theory in a plane-wave PAW code, using PBE0, a hybrid functional with a quarter of exact exchange, with spin. DFT starts from a learned potential's guess (PET-MAD or PET-OMat) where that lies near the starting structure, and from the starting structure too where the guess goes far. A few collinear magnetic orders are tried wherever a moment survives, and the relaxation keeps the starting symmetry unless such an order lowers it. All this is at 0 K, for perfectly ordered crystals, without zero-point energy, spin–orbit coupling, a Hubbard U or long-range dispersion forces. Here r²SCAN relaxes each crystal first and searches its magnetic orders. PBE0 then relaxes it again on a coarser k-mesh, and its energy is corrected to the usual mesh by the change that r²SCAN shows between the two. In HSE06, where we tested it, that leaves an error of about 2 meV per atom in an insulator, and up to 20 in a metal. Where both functionals give a crystal no moments and a gap of over 0.15 eV, and r²SCAN shows that the coarser mesh displaces its structure, that is corrected in the same way."}, "notes": ["PBE0 began from r²SCAN's result, and ran on a coarser k-mesh. Its energy is corrected to the usual mesh by the change that r²SCAN shows between the two, which in a metal leaves it uncertain by 5 to 20 meV per atom."], "values": {"volume_Å3_per_atom": 18.13, "density_g_per_cm3": 5.43, "formation_energy_eV_per_atom": 0.047, "band_gap_eV": 0.0, "magnetic_order": "none"}, "structure": {"cell": {"a": 6.014}, "sites": [["Si", "4a", 0, 0, 0], ["As", "8c", 0.385, 0.385, 0.385]], "relaxed_in": "PBE0", "starting_structure": "a calculated one from the Materials Project", "before_relaxation": {"space_group": "Pa-3", "cell": {"a": 6.104}, "sites": [["Si", "4a", 0, 0, 0], ["As", "8c", 0.3843, 0.3843, 0.3843]]}}, "notes_on_the_results": {"notes": ["Relaxed SiAs₂: space group Pa-3, 12 atoms in the primitive cell, 18.13 Å³ per atom, 5.43 g/cm³", "Neighbours: Si has 6 As at 2.51 Å [SiAs₆ octahedron, angles 86 to 94°]. As has 1 As at 2.40 Å and 3 Si at 2.51 Å.", "Formation energy: 0.047 eV per atom, from Si (space group Fd-3m) and grey As (space group R-3m).", "Magnetism: no moments.", "r²SCAN had relaxed the crystal to 18.50 Å³ per atom.", "Band gap (PBE0): none, so it is a metal."]}, "run_times": {"this_calculation": ["r²SCAN single point, 6 runs (12 atoms): from 4 s (54 k-points) to 17 s (432 k-points) on 4 vCPUs (AMD EPYC), summing to 53 s.", "r²SCAN relaxation (12 atoms, 250 k-points, 5 steps): 6 s on 16 vCPUs (AMD EPYC).", "PBE0 relaxation (12 atoms, 54 k-points, 4 steps): 2.4 min on 16 vCPUs (AMD EPYC).", "Together these used 44 vCPU-minutes."]}}